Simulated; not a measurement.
{"formula": "Hf6CoSn2", "space_group": "P-62m", "property": "electric field gradients and quadrupole couplings", "method": {"name": "r²SCAN", "program": "dft", "known_error": "In our tests on 74 crystals, 83 quadrupole couplings of various elements lay typically 10% from the measured ones, and within 25% four times in five, though small ones can be far off."}, "notes": ["The gradients are for atoms at rest. Vzz is the tensor's principal value of largest size. A coupling is the size of eQVzz/h, for the isotope's tabulated quadrupole moment Q (Stone, IAEA, INDC(NDS)-0833, 2021). A site's number counts its element's sites in the structure's order.", "Spin–orbit coupling is left out, which can move the gradients at and beside Hf and Sn. In our tests it moved some heavy elements' by next to nothing, and Bi's in Bi₂Se₃ by over half."], "caution": "Some of these results are doubtful; see the notes after them.", "structure": {"cell": {"a": 7.91, "c": 3.412}, "sites": [["Hf", "3f", 0.3916, 0, 0], ["Hf", "3g", 0.7598, 0, 0.5], ["Co", "1a", 0, 0, 0], ["Sn", "2d", "1/3", "2/3", 0.5]], "relaxed_in": "r²SCAN", "starting_structure": "a calculated one from the Open Quantum Materials Database"}, "values": {"sites": {"Hf1": {"Vzz_1e21_V_per_m2": 19.0, "asymmetry": 0.52, "isotope": "177Hf", "quadrupole_coupling_size_MHz": 1549, "highest_NQR_line_MHz": 322}, "Hf2": {"Vzz_1e21_V_per_m2": -11.9, "asymmetry": 0.17, "isotope": "177Hf", "quadrupole_coupling_size_MHz": 966, "highest_NQR_line_MHz": 206}, "Co": {"Vzz_1e21_V_per_m2": 8.25, "asymmetry": 0.0, "Vzz_axis": "along c", "isotope": "59Co", "quadrupole_coupling_size_MHz": 83.8, "highest_NQR_line_MHz": 17.9}, "Sn": {"Vzz_1e21_V_per_m2": 15.6, "asymmetry": 0.0}}}, "ground_state": {"method": "r²SCAN", "program": "dft", "energy_above_hull_meV_per_atom": 0, "magnetic_order": "none"}, "notes_on_the_results": {"notes": ["By Löwdin's projections, Co's d orbitals hold 7.87 electrons, and dxy + dx²−y² − (dxz + dyz)/2 − dz² is +0.05, with z along the axis of Vzz. These counts move charge from anions to cations, so they compare only between sites with like neighbours, and to about 0.03 electron. A positive imbalance makes Vzz more positive, but uneven p orbitals, which aren't counted, often outweigh it.", "At Hf1, Hf2 and Sn, a coarser mesh of k-points may change the gradient by up to a quarter, or by 0.04 × 10²¹ V/m² where it is small."]}, "run_times": {"this_property": ["r²SCAN single point with electric field gradients (9 atoms, 2,904 k-points): 56 s on 16 vCPUs (AMD EPYC).", "r²SCAN single point with electric field gradients (9 atoms, 1,216 k-points): 99 s on 4 vCPUs (AMD EPYC).", "r²SCAN single point (9 atoms, 735 k-points): 58 s on 4 vCPUs (AMD EPYC).", "Together these used 25 vCPU-minutes."]}}